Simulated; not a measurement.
{"formula": "Tl3ThF7", "space_group": "Cmcm", "property": "lattice thermal conductivity", "of": {"temperature_K": 300}, "method": {"name": "the phonons' Boltzmann equation with three-phonon, four-phonon and isotope scattering, and wave-like tunnelling between branches, on forces from r²SCAN", "program": "The DFT code, phono3py 4.13 and FourPhonon 1.3, with our own scripts for the force constants", "known_error": "In our tests near 300 K, some in PBEsol, crystals that were too anharmonic for this method or had imaginary modes came out at 0.3 to 4 times the measured value."}, "notes": ["An element's sites are numbered in the order in which the structure lists them.", "Wavevectors q are in the reciprocal axes of the conventional cell. After ≡ comes the shortest equivalent one.", "The vibrations are calculated without spin–orbit coupling, which can shift them with such heavy atoms.", "The remaining notes are on the crystal's structure and ground state.", "Without spin–orbit coupling, the gap in r²SCAN of a halide of Tl or Pb is typically about 10% too narrow.", "With spin–orbit coupling a gap in r²SCAN is usually too narrow, so it needn't be nearer the real one than the gap without."], "caution": "Some of these results are doubtful; see the notes after them.", "structure": {"cell": {"a": 9.713, "b": 19.079, "c": 8.471}, "sites": [["Tl", "8f", 0, 0.1365, 0.0351], ["Tl", "8g", 0.1888, 0.9839, 0.25], ["Tl", "8g", 0.2309, 0.7577, 0.25], ["Th", "8f", 0, 0.3919, 0.5007], ["F", "4a", 0, 0, 0], ["F", "4c", 0, 0.323, 0.25], ["F", "4c", 0, 0.4514, 0.25], ["F", "4c", 0, 0.8608, 0.25], ["F", "8e", 0.3676, 0, 0], ["F", "8f", 0, 0.2766, 0.5664], ["F", "8g", 0.1281, 0.6054, 0.25], ["F", "16h", 0.2262, 0.3652, 0.0582]], "relaxed_in": "r²SCAN", "starting_structure": "a measured one from the Crystallography Open Database"}, "values": {"conductivity_W_per_m_K": null}, "ground_state": {"method": "r²SCAN", "program": "dft", "energy_above_hull_meV_per_atom": 0, "magnetic_order": "none"}, "notes_on_the_results": {"notes": ["The conductivity isn't settled, since at 300 K the calculated widths of its phonons are on average 22.9% of their frequencies, counting none as over 100%, and we trust this perturbation theory only up to 8%. Without four-phonon scattering, whose calculated rates are unsure once they are so high, the mean width would be 11.7%. The fitted force constants give no imaginary phonon.", "The solution itself came to 0.46 W/(m K), as a mean over directions. That and the figures below may be far off, and count as no values. In our tests, crystals that were too anharmonic mostly came out at 0.4 to 0.9 times their measured conductivities, but CuI at 4 times. The force constants were fitted to the forces in 36 randomly displaced supercells, with Born charges found by perturbation theory with r²SCAN.", "By direction, the solution came to 0.40 W/(m K) along a, 0.42 along b and 0.55 along c.", "The heat capacity is 2.16 MJ/(m³ K). In displacements as large as classical thermal motion's, the cubic forces are 22% of the harmonic ones. The strongest bonds set that figure, which says little of a loosely held atom. Over all the modes, most of which carry little heat, the phonons' widths are on average 22.9% of their frequencies, and would be 11.7% without four-phonon scattering. Four-phonon collisions make 35% of the scattering of those that carry the heat.", "Half of the heat is carried by phonons below 65 cm⁻¹, and nine tenths below 327, in a spectrum that reaches 472 and whose widest gap runs from 396 to 438. Half is carried by free paths of over 0.36 nm, in modes that hold 4.7% of the heat capacity. Half is carried by phonons that are faster than 0.95 km/s, and half by those that live longer than 0.38 ps. These medians follow whichever modes still carry the heat, so more scattering can raise them.", "By frequency, in steps of 50 cm⁻¹ from zero, the shares of the heat are 41, 19, 7, 7, 6, 6, 5 and 6%, with 1% above 400. By branch, counted from the lowest at each wavevector, the first 6 carry 5, 17, 1, 1, 7 and 1%, and the other 126 together 69%.", "These are the 8 modes with the largest shares of the heat on this mesh of 90 wavevectors, each with its number of equivalent wavevectors, its frequency, speed and lifetime, and their joint share: branch 2 at q = (0, 1/3, 0), ×2, 9 cm⁻¹, 1.4 km/s, 24 ps, 8.0%; branch 5 at q = (0, 0, 1/5), ×2, 25 cm⁻¹, 2.4 km/s, 2.6 ps, 3.9%; branch 1 at q = (0, 0, 1/5), ×2, 10 cm⁻¹, 1.2 km/s, 7.9 ps, 3.1%; branch 2 at q = (1/3, 1/3, 0), ×4, 16 cm⁻¹, 0.97 km/s, 4.3 ps, 2.5%; branch 2 at q = (0, 0, 1/5), ×2, 11 cm⁻¹, 1.2 km/s, 6.0 ps, 2.3%; branch 2 at q = (1/3, 0, 0), ×2, 14 cm⁻¹, 1.1 km/s, 4.3 ps, 1.9%; branch 5 at q = (0, 1/3, 1/5), ×4, 27 cm⁻¹, 2.0 km/s, 1.1 ps, 1.8%; branch 128 at q = (1/3, 1/3, 1/5), ×8, 382 cm⁻¹, 2.4 km/s, 0.32 ps, 1.0%. The modes nearest Γ also stand for the longer waves that the mesh misses, so their shares, and those of the lowest frequencies, depend on the mesh. The four-phonon rates are sampled at random, so the lifetime and share of a mode that is scattered mostly that way can be far off.", "It would be 14% higher without four-phonon scattering, the same with one isotope of each element, and the same by relaxation times. Tunnelling between modes gives 83% of it, or 0.38 W/(m K), which is left out of the shares of the heat above. In grains of 100 nm, whose walls scatter every phonon, it is 0.46 W/(m K), or 100% as much. That includes 0.38 W/(m K) of tunnelling, which was calculated again with the walls' scattering added to the modes' widths. Of the heat in those grains, tunnelling aside, half is carried below 71 cm⁻¹ and nine tenths below 331, and the lowest three branches carry 20%. With tunnelling, the conductivity within such a grain is 0.40 W/(m K) along a, 0.42 along b and 0.55 along c. Tunnelling isn't calculated again for the mean values without four-phonon scattering and with one isotope of each element, but is held at 0.38 W/(m K).", "By the fitted force constants, the lowest optical mode at Γ is 21 cm⁻¹, with 84% of its kinetic energy on Tl (62% on Tl3 and 17% on Tl2) and 12% on F; and the lowest mode of the waves that double the cell, at the zone-boundary point q = (1, 0, 0) ≡ (0, 1, 0), is 12 cm⁻¹, moving the atoms mostly along a, with 90% of its kinetic energy on Tl (56% on Tl3 and 32% on Tl1). Under 40 cm⁻¹ the fit can be off by tens of cm⁻¹, and can hide a weak instability. A mode can be low because its atoms are heavy, so these shares needn't show which atom is held most loosely.", "At 300 K its phonons are strongly damped. Heat then also shifts their frequencies, which is left out, and can change the value by a third or more.", "A separate calculation of its harmonic spectrum, by frozen waves, found no imaginary mode at its own wavevectors.", "The remaining notes are on the crystal's structure and ground state.", "The crystal's relaxation began in space group P2_1/m with 44 atoms in the primitive cell, and ended within 0.03 Å of the higher symmetry of space group Cmcm.", "Learned potentials relaxed some other structures of this formula and put them higher, and DFT didn't calculate them, so one may still be lower.", "The ground state's band edges weren't searched for again with spin–orbit coupling, so its gap with that may be too wide."]}, "run_times": {"this_property": ["Drawing of randomly displaced supercells: 3 s on 4 vCPUs (AMD EPYC).", "r²SCAN single point, 40 runs: from 14 s (132 atoms, 2 k-points) to 68 s (220 atoms, 2 k-points) on 16 vCPUs, summing to 21 min.", "r²SCAN DFPT permittivity and Born charges with their ground state (44 atoms, 16 k-points, further k-points of its own for the field's response): 2.7 min on 16 vCPUs (AMD EPYC).", "phono3py and FourPhonon, phonon Boltzmann transport with three-phonon scattering and randomly sampled four-phonon processes, after a fit of force constants to given forces (44 atoms, 90 three-phonon q-points): 7.7 min on 16 vCPUs (AMD EPYC).", "Together these used 8.4 vCPU-hours."]}}